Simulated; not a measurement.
{"formula": "Fr2PoCl6", "space_group": "Fm-3m", "property": "electric field gradients and quadrupole couplings", "method": {"name": "r²SCAN+rVV10", "program": "dft", "known_error": "In our tests on 74 crystals, 83 quadrupole couplings of various elements lay typically 10% from the measured ones, and within 25% four times in five, though small ones can be far off."}, "notes": ["The gradients are for atoms at rest. Vzz is the tensor's principal value of largest size. A coupling is the size of eQVzz/h, for the isotope's tabulated quadrupole moment Q (Stone, IAEA, INDC(NDS)-0833, 2021).", "Spin–orbit coupling is left out, which can move the gradients at and beside Po. In our tests it moved some heavy elements' by next to nothing, and Bi's in Bi₂Se₃ by over half.", "The remaining notes are on the crystal's structure and ground state.", "Nearly all the compounds of Fr and Po from which the hull is built are copies of like elements' compounds, so a missing competing phase is likelier than usual.", "Without spin–orbit coupling, the gap in r²SCAN+rVV10 of a compound of Pb, Bi or Po can be far wider than the real one, as it is in PbTe and Bi₂Te₃.", "With spin–orbit coupling a gap in r²SCAN+rVV10 is usually too narrow, so it needn't be nearer the real one than the gap without."], "values": {"sites": {"Fr": {"Vzz_1e21_V_per_m2": 0.0}, "Po": {"Vzz_1e21_V_per_m2": 0.0}, "Cl": {"Vzz_1e21_V_per_m2": 13.9, "asymmetry": 0.0, "Vzz_axis": "along ⟨100⟩ (towards a neighbouring Po)", "isotope": "35Cl", "quadrupole_coupling_size_MHz": 27.5, "highest_NQR_line_MHz": 13.8}}}, "structure": {"cell": {"a": 10.579}, "sites": [["Fr", "8c", 0.25, 0.25, 0.25], ["Po", "4a", 0, 0, 0], ["Cl", "24e", 0.2469, 0, 0]], "relaxed_in": "r²SCAN+rVV10", "starting_structure": "a guess, made by putting other elements into another crystal's structure, with its cell estimated from like compounds, by learned potentials and a fit to DFT's volumes"}, "ground_state": {"method": "r²SCAN+rVV10", "program": "dft", "energy_above_hull_meV_per_atom": 0, "magnetic_order": "none"}, "notes_on_the_results": {"notes": ["Among the atoms of Cl, Vzz lies along 3 different directions.", "By Löwdin's projections, Cl's p orbital along the axis of Vzz holds 1.65 electrons, and the two across it 1.94 each on average. These counts move charge from anions to cations, so they compare only between sites with like neighbours, and to about 0.03 electron. In our tests such counts followed large changes of a gradient, but not always those of about 10%."]}, "run_times": {"this_property": ["r²SCAN+rVV10 single point with electric field gradients (9 atoms, 5×5×5 k-mesh): 20 s on 4 vCPUs (Intel Xeon).", "r²SCAN+rVV10 single point (9 atoms, 5×5×5 k-mesh): 23 s on 4 vCPUs (Intel Xeon).", "Together these used 2.9 vCPU-minutes."]}}